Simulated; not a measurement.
{"property": "hyperfine couplings of a paramagnetic defect, as ESR and ENDOR would see them", "host": "tetragonal SrTiO₃", "formula": "SrTiO3", "defect": "Ru on a site of Ti", "symbol": "Ru_Ti", "charge": -1, "spin_S": "1/2", "method": "Every coupling is calculated by DFT, and not measured, in the plane-wave PAW program VASP 6.6.1 (a patched build), with the tensors as in Szász, Hornos, Marsman and Gali (Phys. Rev. B 88, 075202). Each is under its method's name: the screened hybrid HSE06; DD-PBE0, an unscreened hybrid with a share of 1/ε∞ = 0.177 of exact exchange (with ε∞ from r²SCAN in our DFT code); the meta-GGA r²SCAN; or the GGA PBEsol. With less exact exchange a trapped carrier tends to spread further. The cell has 130 sites, on r²SCAN's lattice from our DFT code, with the Γ point alone, a cutoff of 400 eV and the PAW files O, Ru_sv_GW, Sr_sv_GW and Ti_sv. The starting structure and the spin came from an earlier search over sites, shapes and spins, in r²SCAN and HSE06 in our DFT code. HSE06 relaxed it at that spin, aiming at forces under 0.05 eV/Å. Each method was then made self-consistent at that one structure and spin, from HSE06's orbitals. The contact term includes VASP's perturbative term for the core's polarisation at O, Ru and Ti, which VASP finds with a GGA's potential in every method. The calculation is scalar-relativistic, with no spin–orbit coupling, and so has no g shift and no orbital term. It has no vibrations either. Nuclear spins, moments and abundances are from EasySpin's table, after Stone (IAEA INDC(NDS)-0658 and 0650).", "lab_check": "For transition-metal guests' own nuclei, the method missed its check against 28 measured couplings: HSE06's median error in a coupling's size was 39%, with 8 within 30%. DD-PBE0's was 39%, r²SCAN's 51% and PBEsol's 48%. Even the 16 d³ and d⁵ ions of V to Fe, which have little orbital moment, were all too small in size in HSE06, by 30 to 57%. The 5 d⁷ and d⁸ ions of Co, Ni and Cu, whose orbital term is left out, were all too large, by 15 to 216%. For nuclei other than transition-metal guests' own, the method passed its check against 73 measured couplings of 45 centres: HSE06's median error in a coupling's size was 7%, with 65 within 30%. DD-PBE0's was 7%, r²SCAN's 10% and PBEsol's 19%. HSE06's median error in 16 measured quadrupole couplings' sizes was 8%, and 58 of 71 centres had the point group of their source's model. Signs weren't checked, and many of the measured values were read from abstracts or from others' tables. Another 8 measured centres have no finished calculation.", "known_error": "In tests in HSE06 on a few centres, the largest coupling of the atom with the most spin changed by up to 7% in a cell twice as large (5 centres, in SiC, AlN, Si₃N₄ and HfO₂), by up to 3% with a higher cutoff and finer grids (9 centres), and by under 1% when relaxed further (10). In the first two of those tests, weaker couplings changed by up to 11% and 6%. All of those were at the Γ point. For five more centres in smaller cells of InGaZnO₄, In₂O₃ and ZnO, three of them at a mean-value point, the higher cutoff and finer grids changed none by over 4%. In narrower gaps the spin reaches further, and the errors are larger: for Se⁺ in Si, in PBEsol, 512 sites on a mesh changed the nearest Si's coupling by about 20%, and a weaker one by over a factor of two. Each PAW file was tested on a few small radicals or free ions, against all-electron X2C in PySCF in the same functional, with the coupling's operator by our own code. Each isotope below has VASP's error in a for the worst test with s-like spin, and for the worst with pure p or d spin, whose a comes from polarisation alone, where there was such a test. Those errors are percentages of the all-electron HSE06 value, and a positive one lies on the side away from zero. With p or d spin, much of r²SCAN's and PBEsol's difference from HSE06 in a is this error in the core's treatment, so b and the atoms' spins compare the functionals more fairly. The field gradients weren't tested in that way. Quadrupole couplings of B, Zn, Ga, Ge and In may be somewhat off. Searching 47 defects again, with three times the random moves, found a state that was over 0.1 eV lower at 5 of their 154 stable charges (3%), all in oxides.", "definitions": "Couplings are for H = S·A·I, with the state's whole spin S, and include the sign of the isotope's magnetic moment. The isotropic part a is the contact term. The axial part b is half of the dipolar principal value of largest size, so an axial tensor has a + 2b along its axis and a − b across it. At g = 2, 28.0 MHz splits a line by 1 mT. Vzz is the electric field gradient's principal value of largest size, and η is |Vxx − Vyy|/|Vzz|. In the methods other than HSE06, b and Vzz are from the principal values whose axes lie nearest to HSE06's. An atom's spin is the net spin, in electrons, of all the space that is nearer to it than to any other atom, so a vacancy's is shared among its neighbours. The parts by angular momentum are those within its PAW sphere, which misses much of a diffuse orbital and can take in some of a neighbour's. Places are in Å from the defect's middle. They and the axes are in the Cartesian frame of the primitive cell below. A small v is a vacancy.", "notes": ["Spin lies in the d shell of Ru. Except in high-spin d⁵ and octahedral d³, the missing orbital term can change its couplings by up to a factor of three, or even their sign.", "The quadrupole coupling of Ru may be somewhat off, through its PAW file.", "In the search for starts, HSE06's perfect cell of this host gained energy by distorting, so some of the distortion here may be the host's own."], "structure_in_HSE06": {"in_words": "One Ru lies on a 6-fold site of Ti, with 6 O at 1.99 to 2.03 Å.", "atoms_as_element_x_y_z_spin": ["Ru 0.00 0.00 0.00 0.80", "O 1.49 1.32 0.00 0.05", "O -1.49 -1.32 0.00 0.05", "O 1.32 -1.50 -0.01 0.05", "O -1.32 1.50 0.01 0.05", "O 0.01 -0.01 2.03 0.00", "O 0.00 0.01 -2.03 0.00", "Sr 0.00 -2.76 1.95 0.00", "Sr 0.00 2.76 -1.95 0.00", "Sr 2.77 0.00 1.95 0.00", "Sr -2.77 0.01 -1.95 0.00", "Sr -0.01 -2.76 -1.97 0.00", "Sr 0.00 2.76 1.96 0.00", "Sr -2.77 0.01 1.96 0.00", "Sr 2.77 -0.01 -1.96 0.00"]}, "spin_on_all_atoms_by_element": {"HSE06": {"O": 0.21, "Ru": 0.8, "Sr": 0.0, "Ti": -0.01}, "DD-PBE0": {"O": 0.23, "Ru": 0.78, "Sr": 0.0, "Ti": -0.01}, "r²SCAN": {"O": 0.26, "Ru": 0.78, "Sr": 0.0, "Ti": -0.04}, "PBEsol": {"O": 0.31, "Ru": 0.69, "Sr": 0.0, "Ti": 0.0}}, "isotopes": {"¹⁰¹Ru": {"I": "5/2", "γ/2π_MHz/T": -2.195, "Q_barn": 0.46, "natural_abundance_percent": 17.06, "tests_on_radicals": {"with pure d spin": {"all_electron_a_in_HSE06_MHz": 149, "VASP's_error_percent": {"HSE06": 1, "r²SCAN": 4, "PBEsol": 0}}}}, "¹⁷O": {"I": "5/2", "γ/2π_MHz/T": -5.774, "Q_barn": -0.0256, "natural_abundance_percent": 0.038, "tests_on_radicals": {"with s-like spin": {"all_electron_a_in_HSE06_MHz": -275, "VASP's_error_percent": {"HSE06": 3, "r²SCAN": 15, "PBEsol": 6}}, "with pure p spin": {"all_electron_a_in_HSE06_MHz": -58.8, "VASP's_error_percent": {"HSE06": 5, "r²SCAN": 69, "PBEsol": 19}}, "VASP's_error_in_b_in_HSE06_percent": 2}}, "⁴⁷Ti": {"I": "5/2", "γ/2π_MHz/T": -2.404, "Q_barn": 0.302, "natural_abundance_percent": 7.44, "tests_on_radicals": {"with pure d spin": {"all_electron_a_in_HSE06_MHz": 54.8, "VASP's_error_percent": {"HSE06": 21, "r²SCAN": -7}}, "with s-like spin": {"all_electron_a_in_HSE06_MHz": -40.1, "VASP's_error_percent": {"HSE06": -18, "r²SCAN": 28, "PBEsol": -20}}, "VASP's_error_in_b_in_HSE06_percent": 6}}}, "about_the_shells": "No symmetry was imposed on the runs. The approximate point group has those of the crystal's operations that keep the nearby atoms within 0.07 Å (0.2 Å in a flexible network, if its bonds match), and the main spins and their couplings within 15%, in HSE06 or on a mesh if one was run. Spins and tensors are averaged over it, since the supercell and its k-point often have less symmetry than the defect. Where they split like nuclei by more than that, the group found is too low. A shell is the nuclei of one element that lie about as far from the defect's middle and whose principal values match within about 5% of the largest, by symmetry or by chance. Its values are their mean, and its place, neighbours and axis are those of one of them. Only the defect's own atoms, those with the most spin and the most strongly coupled are given, and none that lies nearly as close to the defect's image in the next cell. The values are for one frozen structure, whose spin can be gathered on fewer atoms than ESR finds. A real centre that hops or tunnels between like distortions shows their average, and one on another of the host's sites may differ.", "approximate_point_group": "C4h", "shells": [{"nucleus": "¹⁰¹Ru", "count": 1, "role": "the defect's own and the one with the most spin in HSE06", "place_Å": "0.00 0.00 0.00", "neighbours": "6 O at 1.99 to 2.03 Å", "spin_on_each_atom": {"HSE06": 0.795, "DD-PBE0": 0.777, "r²SCAN": 0.776, "PBEsol": 0.688}, "spin_in_its_sphere_in_HSE06": {"s": 0.003, "p": 0.003, "d": 0.773}, "isotropic_a_MHz": {"HSE06": 79.9, "DD-PBE0": 76.0, "r²SCAN": 82.7, "PBEsol": 49.6}, "core's_part_of_a_in_HSE06_MHz": 21.4, "axial_b_MHz": {"HSE06": 35.9, "DD-PBE0": 34.6, "r²SCAN": 30.7, "PBEsol": 29.3}, "principal_values_in_HSE06_MHz": [152, 44.0, 44.0], "axis_of_b_in_HSE06": "0.00 0.00 1.00", "quadrupole_coupling_eQVzz/h_MHz": {"HSE06": -172, "DD-PBE0": -162, "r²SCAN": -141, "PBEsol": -124}, "η_in_HSE06": 0.0}, {"nucleus": "¹⁷O", "count": 4, "place_Å": "-1.32 1.50 0.01", "from_the_nearest_atom_with_the_most_spin_Å": 2.0, "neighbours": "1 Ti at 1.89 Å, 1 Ru at 2.00 Å and 3 Sr at 2.68 to 2.85 Å", "spin_on_each_atom": {"HSE06": 0.048, "DD-PBE0": 0.051, "r²SCAN": 0.057, "PBEsol": 0.062}, "spin_in_its_sphere_in_HSE06": {"p": 0.029}, "isotropic_a_MHz": {"HSE06": -0.77, "DD-PBE0": -0.64, "r²SCAN": -5.97, "PBEsol": -0.01}, "core's_part_of_a_in_HSE06_MHz": 5.27, "axial_b_MHz": {"HSE06": -6.9, "DD-PBE0": -7.2, "r²SCAN": -7.4, "PBEsol": -8.16}, "principal_values_in_HSE06_MHz": [-14.6, 7.14, 5.13], "axis_of_b_in_HSE06": "0.75 0.67 0.00", "quadrupole_coupling_eQVzz/h_MHz": {"HSE06": -3.12, "DD-PBE0": -3.07, "r²SCAN": -3.07, "PBEsol": -2.9}, "η_in_HSE06": 0.27}, {"nucleus": "¹⁷O", "count": 2, "place_Å": "0.01 -0.01 2.03", "from_the_nearest_atom_with_the_most_spin_Å": 2.03, "neighbours": "1 Ti at 1.84 Å, 1 Ru at 2.03 Å and 4 Sr at 2.75 to 2.78 Å", "spin_on_each_atom": {"HSE06": -0.002, "DD-PBE0": -0.001, "r²SCAN": 0.0, "PBEsol": 0.001}, "spin_in_its_sphere_in_HSE06": {"p": -0.002}, "isotropic_a_MHz": {"HSE06": 0.68, "DD-PBE0": 0.38, "r²SCAN": -0.23, "PBEsol": -0.1}, "core's_part_of_a_in_HSE06_MHz": -0.22, "axial_b_MHz": {"HSE06": 0.62, "DD-PBE0": 0.68, "r²SCAN": 1.09, "PBEsol": 0.67}, "principal_values_in_HSE06_MHz": [1.93, 0.06, 0.06], "axis_of_b_in_HSE06": "0.00 0.00 1.00", "quadrupole_coupling_eQVzz/h_MHz": {"HSE06": -2.76, "DD-PBE0": -2.76, "r²SCAN": -2.8, "PBEsol": -2.8}, "η_in_HSE06": 0.0}, {"nucleus": "¹⁷O", "count": 4, "place_Å": "-1.29 -4.06 0.01", "from_the_nearest_atom_with_the_most_spin_Å": 4.26, "neighbours": "2 Ti at 1.94 to 1.98 Å and 2 Sr at 2.66 to 2.69 Å", "spin_on_each_atom": {"HSE06": 0.003, "DD-PBE0": 0.003, "r²SCAN": 0.004, "PBEsol": 0.006}, "spin_in_its_sphere_in_HSE06": {"p": 0.002}, "isotropic_a_MHz": {"HSE06": -0.54, "DD-PBE0": -0.52, "r²SCAN": -0.87, "PBEsol": -0.41}, "core's_part_of_a_in_HSE06_MHz": 0.31, "axial_b_MHz": {"HSE06": -0.56, "DD-PBE0": -0.62, "r²SCAN": -0.73, "PBEsol": -0.98}, "principal_values_in_HSE06_MHz": [-1.66, 0.03, 0.02], "axis_of_b_in_HSE06": "0.28 0.96 0.00", "quadrupole_coupling_eQVzz/h_MHz": {"HSE06": -1.17, "DD-PBE0": -1.03, "r²SCAN": -0.92, "PBEsol": -0.56}, "η_in_HSE06": 0.06}, {"nucleus": "¹⁷O", "count": 4, "place_Å": "-4.22 -1.47 -0.01", "from_the_nearest_atom_with_the_most_spin_Å": 4.47, "neighbours": "2 Ti at 1.93 to 1.99 Å and 2 Sr at 2.67 to 2.68 Å", "spin_on_each_atom": {"HSE06": 0.003, "DD-PBE0": 0.003, "r²SCAN": 0.004, "PBEsol": 0.006}, "spin_in_its_sphere_in_HSE06": {"p": 0.002}, "isotropic_a_MHz": {"HSE06": -0.48, "DD-PBE0": -0.46, "r²SCAN": -0.79, "PBEsol": -0.35}, "core's_part_of_a_in_HSE06_MHz": 0.34, "axial_b_MHz": {"HSE06": -0.56, "DD-PBE0": -0.62, "r²SCAN": -0.72, "PBEsol": -0.94}, "principal_values_in_HSE06_MHz": [-1.61, 0.09, 0.07], "axis_of_b_in_HSE06": "0.94 0.35 0.00", "quadrupole_coupling_eQVzz/h_MHz": {"HSE06": -1.16, "DD-PBE0": -1.01, "r²SCAN": -0.9, "PBEsol": -0.54}, "η_in_HSE06": 0.13}, {"nucleus": "⁴⁷Ti", "count": 4, "place_Å": "-2.76 -2.73 -0.01", "from_the_nearest_atom_with_the_most_spin_Å": 3.88, "neighbours": "6 O at 1.90 to 1.99 Å", "spin_on_each_atom": {"HSE06": 0.003, "DD-PBE0": 0.004, "r²SCAN": 0.002, "PBEsol": 0.007}, "spin_in_its_sphere_in_HSE06": {"d": 0.003}, "isotropic_a_MHz": {"HSE06": 0.91, "DD-PBE0": 0.89, "r²SCAN": 0.83, "PBEsol": 0.97}, "core's_part_of_a_in_HSE06_MHz": 0.15, "axial_b_MHz": {"HSE06": 0.19, "DD-PBE0": 0.23, "r²SCAN": 0.28, "PBEsol": 0.33}, "principal_values_in_HSE06_MHz": [1.3, 0.89, 0.55], "quadrupole_coupling_eQVzz/h_MHz": {"HSE06": 5.56, "DD-PBE0": 5.1, "r²SCAN": 4.57, "PBEsol": 3.52}, "η_in_HSE06": 0.91}], "agreement_between_methods": {"about": "Each is against HSE06. The overlap is 1 − Σ|s − s′|/Σ(|s| + |s′|) over all atoms, and is 1 where their spins are the same. The counts and the mean are over the shells above that have a principal value of 5 MHz or more in HSE06, and the mean is of the changes' sizes, in the principal value whose axis lies nearest to that of HSE06's largest.", "DD-PBE0": {"overlap_of_the_atoms'_spins": 0.98, "shells_with_the_same_sign_of_a": "2 of 2", "same_strongest_shell": true, "mean_change_in_the_largest_principal_value_percent": 4}, "r²SCAN": {"overlap_of_the_atoms'_spins": 0.95, "shells_with_the_same_sign_of_a": "2 of 2", "same_strongest_shell": true, "mean_change_in_the_largest_principal_value_percent": 24}, "PBEsol": {"overlap_of_the_atoms'_spins": 0.88, "shells_with_the_same_sign_of_a": "2 of 2", "same_strongest_shell": true, "mean_change_in_the_largest_principal_value_percent": 20}}, "host_crystal": {"space_group": "I4/mcm", "primitive_cell_Å": ["-5.5178 0.0000 0.0000", "0.0000 -5.5178 0.0000", "2.7589 2.7589 3.9129"], "supercell_matrix": [[-2, 1, 0], [-1, -1, 1], [2, 1, 3]], "nearest_image_Å": 12.3}, "run_times": ["a rough start in PBEsol or PBEsol+U, an HSE06 relaxation, and the couplings in HSE06 and then in the three other methods, in VASP (130 atoms): 7,250 s on 16 vCPUs (Intel Xeon)."]}